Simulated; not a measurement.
{"formula": "ZnS", "space_group": "R3m", "property": "point defect", "of": {"defect": "interstitial Zn"}, "method": {"name": "r²SCAN supercell at one k-point, searched from several starting structures in PBEsol, corrected for its size, and set against HSE06's band edges", "program": "VASP 6.6.1, with our DFT code for the band edges and the permittivity, and pydefect 0.10.1 for the correction", "known_error": "This sort of defect wasn't checked systematically, but donors' levels deeper than 0.1 eV were 0.4 eV from measured ones on average, and anion vacancies' 0.6 eV; formation energies were 0.5 eV off for Schottky and Frenkel pairs, nearly all in halides, and a like calculation of neutral oxygen vacancies was 0.8 eV off."}, "notes": ["Charges from +2 to −4 were calculated, in a supercell of 70 atoms whose images lie 10.1 Å apart. There, at one k-point, VASP relaxed 18 defect structures with PBEsol, and then, with r²SCAN, the best at each charge that the defect held. A relaxation stops, often at its first step in the second functional, once it is predicted to gain under 4 meV more in the first or 8 meV in the second, and that gain is counted. One that runs out of steps may have up to 50 meV left. The size correction (after Kumagai and Oba) uses a static permittivity of 8.3 to 8.7 by axis.", "The remaining notes are on the crystal's structure and ground state.", "The gap in r²SCAN is typically 20 to 30% too narrow, by our tests."], "caution": "Some of these results are doubtful; see the notes after them.", "structure": {"cell": {"a": 3.807, "c": 46.802}, "sites": [["Zn", "3a", 0, 0, 0], ["Zn", "3a", 0, 0, 0.1334], ["Zn", "3a", 0, 0, 0.2667], ["Zn", "3a", 0, 0, 0.4001], ["Zn", "3a", 0, 0, 0.5335], ["S", "3a", 0, 0, 0.0499], ["S", "3a", 0, 0, 0.1833], ["S", "3a", 0, 0, 0.3166], ["S", "3a", 0, 0, 0.45], ["S", "3a", 0, 0, 0.5834]], "relaxed_in": "r²SCAN", "starting_structure": "a measured one from the Crystallography Open Database"}, "values": {"host_band_gap_eV": 3.42, "stable_charges": [2, 1, 0], "transition_levels": [{"charges": "+2/+1", "above_valence_band_eV": 2.25, "below_conduction_band_eV": 1.17}, {"charges": "+1/0", "above_valence_band_eV": 2.36, "below_conduction_band_eV": 1.06}], "formation_energy_with_fermi_level_at_valence_band_top_eV": {"+2": -1.22, "+1": 1.04, "0": 3.4, "-1": 7.42, "-2": 10.8}, "formation_energy_with_fermi_level_in_mid_gap_eV": 2.21, "growth_for_these_energies": {"favours_the_defect": "most", "chemical_potentials_from_elements_at_0_K_eV": {"Zn": 0.0}, "in_equilibrium_with": ["elemental Zn"]}, "opposite_growth": {"chemical_potentials_from_elements_at_0_K_eV": {"Zn": -1.96}, "in_equilibrium_with": ["elemental S"], "adds_to_formation_energy_eV": 1.96}, "unpaired_electrons": {"+2": 0, "+1": 1, "0": 0}, "capture_of_a_carrier": {"charge_before": 1, "captures": "hole", "zero_phonon_line_eV": 2.25, "relaxation_energy_eV": 0.85, "mean_phonon_energy_meV": null, "huang_rhys_factor": null, "classical_barrier_to_nonradiative_capture_eV": null, "emission_peak_if_radiative_eV": 1.4, "emission_width_at_300_K_eV": 0.51}}, "ground_state": {"method": "r²SCAN", "program": "our DFT code", "energy_above_hull_meV_per_atom": 0, "magnetic_order": "none"}, "notes_on_the_results": {"notes": ["Aligned by the mean electrostatic potential, HSE06's valence-band top lies 0.46 eV below r²SCAN's, and its conduction-band bottom 0.20 eV above r²SCAN's, whose gap is 2.77 eV with the supercell's settings. Unless it is said below, a deep level stays put while those edges move, so its depth changes by that edge's shift.", "No negative state was found to be stable in the gap (though the crossing (0/−2) lies only 0.28 eV inside the conduction band).", "At a charge of +2, it has 4 S at 2.32 Å. At a charge of +1, with one unpaired electron and 45% of the atoms' spin on one Zn, it has 5 S at 2.49 to 3.04 Å and 6 Zn at 2.63 to 2.98 Å. At a charge of 0, it has 6 Zn at 2.53 to 2.93 Å and 3 S at 2.60 Å.", "At a charge of −2 it or the atoms near it can rearrange, but the best such structure that was found misses being stable by 0.55 eV where it comes nearest: it has 4 Zn at 2.39 to 2.84 Å and 2 S at 2.51 to 2.87 Å, and one Zn atom has moved 1.2 Å away from it.", "At a charge of +1 the defect can capture a hole from the valence-band top, which frees 2.25 eV. The atoms then rearrange, by 38.4 amu^½ Å in mass-weighted distance, and give 0.85 eV to phonons, so the emission peaks at 1.40 eV. Of that relaxation, 0.15 eV is the correction for the cell's size, mostly for the ions' polarisation beyond it. The motion and its forces are only those within the cell. An atom moves by 1.5 Å or more, so that distance is too long if a like site lies nearer. By the forces that set off that motion, the phonons' mean energy is 24 meV, and so the Huang–Rhys factor is 35. That makes the band 0.34 eV wide at half its height in the cold, and 0.51 eV at 300 K. The two states' parabolas cross 0.57 eV up, which is the classical barrier to capture without light. Any error in HSE06's gap passes into these energies. One pair of parabolas doesn't describe so long a move, so the phonons' energy, the Huang–Rhys factor and the barrier can't be trusted. In our tests in GaN, this method's emission peaks were 0.15 to 0.9 eV too low.", "With the Fermi level at the valence-band top, the formation energy is 15.04 eV at a charge of −3 and 19.46 eV at −4. By these runs those charges are never stable, and in a larger cell the defect may not keep them.", "With the Fermi level less than 0.61 eV above the valence-band top its energy is below zero, so it would form until it had pushed the Fermi level back.", "The charge +1 is stable by only 0.06 eV, which is within this method's error, so it may not be stable at all. Each charge's spin was chosen in PBEsol, at a k-point that splits degenerate levels, so a higher one may be the true one. Only a few of its possible places were calculated, so a lower one may have been missed. Only the nearest neighbours are listed, so longer bonds may be left out. HSE06 often makes so wide a gap too narrow, by a few tenths of an eV or, in the widest, by over 2 eV, so levels may lie further from one edge or both than is given, and one just inside the true gap may be missed. The edges' error also passes into the formation energies of charged states, and of those with a shallow or localised carrier.", "Another form of this crystal is 2 meV per atom lower, so this one may be unstable to a distortion that this supercell can't hold."]}, "run_times": {"this_property": ["Our DFT code, r²SCAN single point (10 atoms, 64 k-points): 6 s on 4 vCPUs (Intel Xeon).", "Our DFT code, HSE06 single point (10 atoms, 64 k-points): 31 s on 16 vCPUs (Intel Xeon).", "Our DFT code, r²SCAN single point with band energies (10 atoms, 121 k-points, bands at 4 k-points): 17 s on 4 vCPUs (Intel Xeon).", "Our DFT code, r²SCAN DFPT Γ-point phonons, permittivity and Born charges with their ground state (10 atoms, 100 k-points, 240-point k-mesh for the field's response in a reduced basis): 8.2 min on 16 vCPUs (Intel Xeon).", "pydefect, finite-size charge corrections, 23 runs: 2 to 3 s each on 4 vCPUs (AMD EPYC), summing to 54 s.", "Its runs, timed or not, include those on the perfect crystal, and any on an element, but not those behind its hull of competing phases."]}}